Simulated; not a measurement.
{"formula": "Y3Mg3Pd2Pt", "space_group": "P-62m", "property": "electric field gradients and quadrupole couplings", "method": {"name": "r²SCAN", "program": "our DFT code", "known_error": "These runs use's own PAW data, which differ from the ground state's."}, "notes": ["The gradients are for atoms at rest. Vzz is the tensor's principal value of largest size. A coupling is the size of eQVzz/h, for the isotope's tabulated quadrupole moment Q (Stone, IAEA, INDC(NDS)-0833, 2021).", "Spin–orbit coupling is left out, which can move the gradients at and beside Pt. In our tests it moved some heavy elements' by next to nothing, and Bi's in Bi₂Se₃ by over half.", "We haven't compared a gradient at Pt with measurement, so the known error doesn't cover it."], "caution": "Some of these results are doubtful; see the notes after them.", "structure": {"cell": {"a": 7.381, "c": 4.111}, "sites": [["Y", "3f", 0.4078, 0, 0], ["Mg", "3g", 0.7569, 0, 0.5], ["Pd", "2d", "1/3", "2/3", 0.5], ["Pt", "1a", 0, 0, 0]], "relaxed_in": "r²SCAN", "starting_structure": "a calculated one from the Open Quantum Materials Database"}, "values": {"sites": {"Y": {"Vzz_1e21_V_per_m2": 0.21, "asymmetry": 0.45}, "Mg": {"Vzz_1e21_V_per_m2": 0.87, "asymmetry": 0.07, "isotope": "25Mg", "quadrupole_coupling_size_MHz": 4.21, "highest_NQR_line_MHz": 1.26}, "Pd": {"Vzz_1e21_V_per_m2": 5.44, "asymmetry": 0.0, "isotope": "105Pd", "quadrupole_coupling_size_MHz": 86.8, "highest_NQR_line_MHz": 26.1}, "Pt": {"Vzz_1e21_V_per_m2": 8.81, "asymmetry": 0.0, "Vzz_axis": "along c"}}}, "ground_state": {"method": "r²SCAN", "program": "our DFT code", "energy_above_hull_meV_per_atom": 5, "magnetic_order": "none"}, "notes_on_the_results": {"notes": ["At Pt, a coarser mesh of k-points changes the gradient by 6%.", "By Löwdin's projections in our DFT code, Pt's d orbitals hold 9.32 electrons, and dxy + dx²−y² − (dxz + dyz)/2 − dz² is −0.07, with z along the axis of Vzz. These counts move charge from anions to cations, so they compare only between sites with like neighbours, and to about 0.03 electron. A positive imbalance makes Vzz more positive, but uneven p orbitals, which aren't counted, often outweigh it.", "The gradient at Pd and Pt is what is left of large parts that cancel. In our repeats of gradients over 0.3 × 10²¹ V/m² that passed our other checks, our DFT code's and VASP's sizes differed by over a quarter at 3 of 36 sites of Pd.", "At Y, Mg and Pd, a coarser mesh of k-points may change the gradient by up to a quarter, or by 0.04 × 10²¹ V/m² where it is small."]}, "run_times": {"this_property": ["Our DFT code, r²SCAN single point with electric field gradients (9 atoms, 2,420 k-points): 66 s on 4 vCPUs (Intel Xeon).", "Our DFT code, r²SCAN single point with electric field gradients on a coarser k-mesh as a check (9 atoms, 1,296 k-points): 98 s on 4 vCPUs (Intel Xeon).", "Our DFT code, r²SCAN single point (9 atoms, 588 k-points): 25 s on 4 vCPUs (AMD EPYC).", "Together these used 13 vCPU-minutes."]}}